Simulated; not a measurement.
{"formula": "SrAs", "space_group": "Pbca", "property": "Bader charges", "method": {"name": "r²SCAN+rVV10, with Bader's analysis of the density", "program": "our DFT code", "known_error": "In our tests on over 100 crystals, our DFT code's and VASP's mean charges of an element differed by 0.01 e in the median, and by about 0.3 e at most, in perchlorates, where our DFT code's match a calculation with all the electrons."}, "notes": ["A Bader charge is not an oxidation state: in a salt it's usually smaller, and in an alloy it also counts how the atoms share the space.", "Our own script averages the atoms' charges, and gives any maximum of the density on a bond between two like atoms of a non-metal or metalloid to those atoms."], "caution": "The crystal's structure or ground state is in some doubt; see the notes after the results.", "values": {"mean_charges_e": {"Sr": 1.4, "As": -1.4}, "mean_basin_volumes_Å3": {"Sr": 21.1, "As": 39.1}}, "structure": {"cell": {"a": 5.923, "b": 8.264, "c": 9.838}, "sites": [["Sr", "8c", 0.1257, 0.1892, 0.1185], ["As", "8c", 0.1295, 0.0263, 0.402]], "relaxed_in": "r²SCAN+rVV10", "starting_structure": "a calculated one from the Alexandria database"}, "ground_state": {"method": "r²SCAN+rVV10", "program": "our DFT code", "energy_above_hull_meV_per_atom": 81, "magnetic_order": "none"}, "notes_on_the_results": {"notes": ["The remaining notes are on the crystal's structure and ground state.", "The crystal lies 81 meV per atom above another structure of this formula, one from the Materials Project in space group P-62m.", "At its size, the gap in r²SCAN+rVV10 is typically 20 to 40% too narrow, by our tests, and can be under half the real one."]}, "run_times": {"this_property": ["Our DFT code, r²SCAN+rVV10 single point with Bader charges (16 atoms, 90 k-points): 24 s on 16 vCPUs (Intel Xeon)."]}}